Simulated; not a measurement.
{"molecule": "Ru(C6H6)(cod)", "what": "The cross section and rate for the ionisation of (benzene)(1,5-cyclooctadiene)ruthenium by electrons, with its polarisability, in the gas", "formula": "C14H18Ru", "ligands": {"C6H6": "benzene", "cod": "1,5-cyclooctadiene"}, "about": "Each species is calculated as one molecule in vacuum, in its lowest form found. Molecules are chosen to fill series, and some have never been made.", "series": ["The ions of Ru(cod)L (L neutral), in the gas", "The ions of Ru(C6H6)L (L neutral), in the gas"], "method": {"structure": "The lowest form found of the neutral, a singlet, from starts that the learned potential OrbMol-v2 proposed. It was relaxed in ωB97X-D3(BJ), in PySCF.", "cross_section": "The binary-encounter-Bethe (BEB) model of Kim and Rudd (Phys. Rev. A 50, 3954), a formula with no fitted constant, on the binding and kinetic energies of Hartree–Fock orbitals from PySCF 2.15.1. Those are in def2-TZVP. The level with the largest share (51%) of the orbital that ωB97X-D3(BJ)'s ion lacks is moved to ωB97M-V's vertical ionisation energy, as is any that lies above that, and the others keep Hartree–Fock's energies, which are often too deep. The rates depend strongly on those levels, so they're rougher than the peak. It's the total over all the ions that a collision gives, but leaves out excitation followed by autoionisation. Orbitals of like energies are listed together. Atoms beyond Ne have that basis uncontracted, and SBKJC core potentials, after Huo and Kim (Chem. Phys. Lett. 319, 576). Ionisation from those cores is left out.", "on_G₀W₀'s_levels": "The same sum, on ωB97X-D3(BJ)'s orbitals in that basis, with their binding energies from PySCF's G₀W₀ (density-fitted, by analytic continuation), and with no level moved. Each estimates a band of the photoelectron spectrum, without spin–orbit coupling, though beyond about 20 eV a real band often breaks up into satellites. Levels that DFT puts deeper than 40 eV only keep DFT's energies, and are marked so. A level's make-up is Löwdin's, in the free atoms' orbitals.", "dipole_and_polarisability": "ωB97M-V without its VV10 term, in PySCF, with all electrons in x2c-TZVPPall and diffuse functions. The polarisability is the electronic part alone, from the dipole in small static fields."}, "checks_against_measurements": ["On 1 measured peak cross section of a transition metal's compound, BEB on Hartree–Fock's levels is off by 0.30 Å² (2.0%), but that is too few to judge. BEB on G₀W₀'s levels is off by 9.7%.", "The rates, and the cross sections away from the peak, aren't checked.", "On 23 measured first photoelectron bands of transition metals' compounds (mostly closed shells), G₀W₀ is off by a mean of 0.25 eV (2.6%) and at most 0.7 eV, which passes the limit of 5% that was set beforehand. Their deeper levels aren't checked.", "On 16 measured polarisabilities (of hydrides, halides, three metallocenes and OsO4), ωB97M-V is off by a mean of 0.31 Å³ (3.6%), which passes the limit of 6% that was set beforehand, as do its trends. It had no case like this one, so this counts as unchecked."], "vertical_ionisation_energy_eV": {"ωB97M-V": 6.72, "PBE0-D3(BJ)": 6.67, "r²SCAN-D4": 6.71, "B2GP-PLYP-D3(BJ)": 7.08}, "Hartree–Fock_orbitals_[binding_eV,kinetic_eV,electrons]": [[7.2, 44.8, 2], [8.4, 54.1, 2, "moved to the ionisation energy"], [9.0, 54.2, 2], [9.2, 35.2, 2], [9.4, 41.3, 2], [9.7, 59.9, 2], [10.9, 32.9, 2], [11.3, 35.8, 2], [11.7, 34.6, 4], [12.7, 30.1, 2], [12.7, 34.5, 2], [13.2, 33.0, 4], [14.2, 35.3, 6], [15.0, 28.5, 4], [15.3, 27.2, 2], [16.0, 27.8, 2], [16.4, 26.0, 2], [16.7, 31.5, 2], [17.1, 31.7, 2], [17.3, 38.7, 2], [17.5, 27.2, 2], [18.1, 34.4, 2], [18.3, 29.4, 2], [19.8, 34.8, 2], [20.1, 25.9, 2], [21.3, 36.1, 2], [23.1, 38.7, 4], [23.8, 36.8, 2], [24.6, 37.9, 2], [27.5, 37.8, 4], [28.4, 41.8, 4], [29.5, 35.2, 2], [32.0, 39.1, 2], [58.7, 59.4, 6], [86.0, 37.1, 2], [305.5, 435.9, 28]], "BEB_cross_section_Å²": {"8 eV": 0.475, "10 eV": 1.74, "12 eV": 3.78, "15 eV": 7.92, "20 eV": 15.8, "30 eV": 27.6, "50 eV": 37.4, "70 eV": 39.3, "100 eV": 38.2, "200 eV": 30.3, "500 eV": 17.8, "1000 eV": 10.8}, "its_peak": {"eV": 73, "Å²": 39.4}, "BEB_rate_coefficient_for_Maxwellian_electrons_m³_per_s": {"kT = 2 eV": {"value": 2.3e-15, "with_the_methods'_highest_and_lowest_ionisation_energies": [2.1e-15, 2.3e-15]}, "kT = 3 eV": {"value": 1.3e-14, "with_the_methods'_highest_and_lowest_ionisation_energies": [1.2e-14, 1.3e-14]}, "kT = 5 eV": {"value": 6.5e-14, "with_the_methods'_highest_and_lowest_ionisation_energies": [6.3e-14, 6.5e-14]}, "kT = 10 eV": {"value": 2.9e-13, "with_the_methods'_highest_and_lowest_ionisation_energies": [2.9e-13, 2.9e-13]}}, "on_G₀W₀'s_levels": {"G₀W₀_levels_[binding_eV,kinetic_eV,electrons,make-up]": [[6.8, 47.2, 2, "53% C 2p, 38% Ru 4d"], [6.9, 58.6, 2, "77% Ru 4d"], [7.4, 58.8, 2, "74% Ru 4d, 20% C 2p"], [7.9, 53.9, 2, "68% Ru 4d, 27% C 2p"], [8.7, 37.1, 4, "78% C 2p"], [10.5, 34.9, 4, "74% C 2p, 22% H 1s"], [10.7, 36.1, 4, "78% C 2p"], [11.7, 37.2, 2, "70% C 2p"], [11.9, 32.2, 4, "63% C 2p, 32% H 1s"], [12.1, 32.9, 2, "71% C 2p, 20% H 1s"], [12.8, 36.5, 6, "75% C 2p, 21% H 1s"], [13.4, 28.7, 2, "90% C 2p"], [13.9, 28.2, 4, "69% C 2p, 27% H 1s"], [14.5, 28.4, 2, "71% C 2p, 23% H 1s"], [14.9, 27.3, 2, "64% C 2p, 25% H 1s"], [15.1, 32.7, 4, "70% C 2p, 24% H 1s"], [15.2, 38.3, 2, "91% C 2p"], [15.8, 29.5, 2, "53% C 2p, 29% H 1s"], [16.3, 35.4, 2, "41% H 1s, 35% C 2p"], [16.4, 27.2, 2, "56% C 2p, 28% H 1s"], [17.4, 35.7, 2, "45% C 2p, 28% C 2s"], [17.9, 26.0, 2, "58% C 2p, 26% H 1s"], [18.7, 37.1, 2, "40% C 2p, 31% C 2s"], [20.0, 39.5, 4, "49% C 2p, 32% C 2s"], [20.6, 37.7, 2, "45% C 2s, 32% C 2p"], [21.2, 38.7, 2, "45% C 2s, 34% C 2p"], [23.2, 39.9, 2, "64% C 2s"], [23.7, 37.4, 2, "61% C 2s"], [24.1, 42.7, 4, "58% C 2s, 26% C 2p"], [25.1, 35.7, 2, "68% C 2s"], [26.8, 39.6, 2, "67% C 2s"], [52.0, 59.8, 6, "98% Ru 4p", "DFT's"], [75.4, 37.4, 2, "93% Ru 4s", "DFT's"], [279.6, 435.5, 28, "99% C 1s", "DFT's"]], "BEB_cross_section_Å²": {"8 eV": 0.655, "10 eV": 2.69, "12 eV": 5.41, "15 eV": 11.0, "20 eV": 20.8, "30 eV": 34.3, "50 eV": 44.5, "70 eV": 46.1, "100 eV": 44.3, "200 eV": 34.6, "500 eV": 20.1, "1000 eV": 12.1}, "its_peak": {"eV": 69, "Å²": 46.1}, "BEB_rate_coefficient_for_Maxwellian_electrons_m³_per_s": {"kT = 2 eV": 3.3e-15, "kT = 3 eV": 1.8e-14, "kT = 5 eV": 8.6e-14, "kT = 10 eV": 3.7e-13}, "agreement": "Its first level, at 6.80 eV, is 1% above ωB97M-V's vertical ionisation energy without its spin–orbit shift. Its peak is 17% above that on Hartree–Fock's levels, and its rate at kT = 3 eV is 39% above theirs."}, "in_ωB97M-V": {"dipole_moment_D": 2.4, "mean_polarisability_Å³": 27.4}, "atoms_in_ωB97X-D3(BJ)_Å": "Ru 0.000 0.000 0.000; C 1.299 -0.100 -1.744; C 0.515 -1.295 -1.765; C -0.885 -1.194 -1.689; C -1.494 0.094 -1.580; C -0.719 1.289 -1.698; C 0.681 1.188 -1.785; H 2.388 -0.172 -1.730; H 1.003 -2.271 -1.789; H -1.501 -2.094 -1.638; H -2.574 0.167 -1.439; H -1.206 2.265 -1.667; H 1.299 2.088 -1.808; C 0.997 1.687 2.338; C -0.460 1.405 2.723; C -1.218 0.729 1.580; C -1.347 -0.689 1.477; C -0.716 -1.678 2.445; C 0.776 -1.395 2.655; C 1.395 -0.723 1.429; C 1.511 0.695 1.307; H 1.060 2.690 1.887; H 1.654 1.708 3.230; H -0.965 2.348 2.989; H -0.516 0.778 3.627; H -2.054 1.316 1.180; H -2.275 -1.058 1.020; H -1.265 -1.696 3.407; H -0.832 -2.683 2.007; H 1.309 -2.337 2.863; H 0.937 -0.765 3.544; H 2.179 -1.311 0.935; H 2.379 1.062 0.743", "run_times": ["ωB97X-D3(BJ) relaxations of a neutral species, with its vibrations, and its single points in four functionals and with spin–orbit coupling, and its ions at that structure, its Hartree–Fock orbitals and its dipole in small fields, in PySCF (33 atoms): 3,723 s on 16 vCPUs (AMD EPYC).", "ωB97X-D3(BJ) single points of a neutral and its cation, with the neutral's Hartree–Fock orbitals and G0W0 levels, in PySCF (33 atoms): 933 s on 32 vCPUs (Intel Xeon)."]}